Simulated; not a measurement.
{"material": "amorphous Ga₇₁Al₂₁Zn₈ oxide", "family": "amorphous oxide semiconductors", "design": {"base": "Ga", "second": "Al", "second_percent": 21, "third": "Zn", "third_percent": 8, "fourth": null, "fourth_percent": 0}, "nominal_atomic_percent": {"Al": 8.54, "Ga": 28.86, "O": 59.35, "Zn": 3.25}, "method": "One cell of this glass, which learned potentials quenched from the melt and DFT then relaxed. One cell's values scatter about the glass's. Springs kept the hot anions from pairing. So fast a quench leaves more disorder than a real glass has, and the composition may really crystallise or unmix. VASP then calculated the cells in r²SCAN+rVV10 at one k-point, without spin. A cell counts as relaxed if no force is over 0.15 eV/Å. A learned potential proposes how the ions follow a strain or a field, and directions in which it slides are pinned. That can leave one cell's modulus a fifth too high. The moduli are Voigt's averages, an upper bound. Neighbours are counted within 1.32 times the cation's usual distance to its three nearest anions, and their means are over the cations. The mean bond length averages each kind of bond's median. The formation energy is from the elements' crystals and molecules, whose runs had their own cutoff and k-meshes, with no correction. The electrons' responses are plain r²SCAN's. The spectrum is of independent electrons on a finer mesh, with the empty bands raised by HSE06's shift. Tauc's line is fitted where α is 30,000 to 200,000 per cm, and no gap is given where it ends well below the cells' lowest transitions. The index is at 633 nm, from ε∞ in a finite field, with that spectrum's dispersion.", "check_against_measurements": {"summary": "Against measurements on dense films and bulk glasses of oxides and oxynitrides, this method's mean error, and its root-mean-square error in a change, were: density 1% low and 5% (45 cases); Young's modulus 18% low and 21% (29 cases); index 1% high and 3% (34 cases); dielectric constant κ 3% low and 37% (76 cases); Tauc gap 13% low and 23% (31 cases, and 1 with no value). Over amorphous materials of all sorts, they were 1% high and 2% for 50 bond lengths, and 1% high and 13% for 53 coordination numbers. No formation energy or thermal conductivity was compared.", "properties": {"density": {"bar": "met", "least_change_taken_as_resolved": "12%"}, "Young's modulus": {"bar": "missed, with an error in a change of 21% (23% among films), against a bar of 11% and 64% for predicting no change", "least_change_taken_as_resolved": "26%"}, "refractive index": {"bar": "missed, with an error in a change of 4.1% among films, against a bar of 3.5% and 19% for predicting no change", "least_change_taken_as_resolved": "7%"}, "dielectric constant κ": {"bar": "missed, with an error in a change of 37% (45% among films), against a bar of 15% and 90% for predicting no change", "least_change_taken_as_resolved": "57%"}, "mean bond length": {"bar": "missed, with an error in a change of 2.7% among films, against a bar of 2% and 22% for predicting no change", "least_change_taken_as_resolved": "4%"}, "mean coordination number": {"bar": "missed, with an error in a change of 13% (15% among films), against a bar of 10% and 69% for predicting no change", "least_change_taken_as_resolved": "17%"}}}, "atoms_in_the_cell": {"Al": 8, "Ga": 28, "O": 57, "Zn": 3}, "density_g_per_cm3": 5.094, "youngs_modulus_gpa": 141.455, "mean_coordination": 4.795, "mean_bond_length_angstrom": 1.898, "formation_energy_ev_per_atom": -2.253, "static_dielectric_constant": 12.717, "refractive_index": 1.872, "bulk_modulus_gpa": 121.748, "shear_modulus_gpa": 54.141, "electronic_dielectric_constant": 3.418, "hse06_gap_between_levels_at_gamma_ev": 3.811, "failures": [], "structure_from_the_learned_potential": {"cubic_cell_side_angstrom": 10.247, "positions_angstrom": {"Al": [[7.541, 3.719, 5.278], [7.349, 6.578, 7.187], [2.595, 5.015, 8.503], [0.425, 3.916, 5.124], [1.052, 9.923, 8.934], [9.857, 3.095, 2.11], [8.338, 0.918, 3.91], [8.127, 7.001, 0.825]], "Ga": [[3.035, 9.33, 6.238], [6.255, 0.472, 1.636], [7.301, 1.46, 8.738], [7.757, 4.277, 9.824], [9.579, 6.553, 5.719], [0.878, 0.479, 3.729], [9.741, 1.543, 6.477], [2.898, 5.604, 1.987], [2.446, 2.311, 1.295], [5.633, 1.247, 5.996], [0.205, 2.483, 9.36], [6.271, 8.912, 9.432], [3.224, 7.973, 9.622], [2.207, 2.498, 7.093], [5.35, 6.043, 9.938], [4.323, 6.615, 6.794], [10.034, 6.024, 2.814], [6.4, 8.756, 5.129], [3.779, 0.563, 3.774], [8.687, 9.086, 7.278], [4.169, 0.691, 8.768], [5.243, 3.801, 7.757], [1.514, 8.226, 1.818], [6.887, 3.54, 2.432], [4.858, 3.252, 0.388], [9.335, 9.954, 1.192], [10.141, 6.944, 9.009], [2.057, 6.685, 4.617]], "O": [[6.478, 7.457, 0.394], [7.971, 5.482, 5.43], [0.337, 9.402, 2.491], [0.834, 3.094, 0.809], [2.876, 7.504, 6.078], [3.061, 5.323, 3.83], [1.487, 3.659, 8.396], [3.912, 6.798, 0.922], [9.155, 6.386, 7.516], [9.293, 8.24, 0.402], [3.937, 2.158, 7.465], [4.522, 2.005, 4.622], [6.082, 4.484, 3.822], [2.347, 1.25, 2.73], [3.502, 3.826, 1.763], [1.84, 8.917, 0.099], [7.331, 8.173, 8.174], [1.494, 2.595, 5.446], [2.29, 10.168, 4.822], [7.007, 0.307, 5.025], [0.847, 1.295, 7.816], [8.487, 0.643, 7.515], [5.771, 2.244, 1.722], [3.569, 1.835, 10.166], [7.886, 0.015, 2.396], [6.354, 3.037, 6.419], [7.722, 2.605, 3.892], [1.766, 6.506, 8.982], [4.48, 7.143, 8.568], [0.928, 5.449, 5.785], [3.736, 4.877, 6.999], [9.837, 1.554, 2.848], [8.251, 8.102, 5.775], [1.167, 6.325, 1.614], [0.045, 0.656, 10.101], [4.725, 9.723, 5.588], [4.564, 9.415, 9.87], [8.901, 5.79, 10.02], [4.072, 4.579, 9.45], [7.126, 0.195, 10.19], [0.079, 8.7, 8.087], [2.762, 7.854, 3.133], [6.211, 4.731, 0.777], [8.69, 2.869, 8.967], [4.787, 9.996, 2.448], [0.254, 7.187, 4.185], [8.376, 3.538, 1.335], [9.219, 3.232, 5.94], [5.839, 0.533, 7.837], [0.061, 4.26, 3.383], [8.312, 6.348, 2.44], [6.122, 2.873, 9.206], [6.133, 7.883, 3.554], [9.715, 0.407, 5.04], [6.541, 5.33, 8.306], [5.923, 7.062, 6.134], [2.729, 9.777, 8.025]], "Zn": [[6.899, 6.228, 3.872], [4.219, 3.774, 3.997], [4.617, 8.047, 2.438]]}}, "structure_relaxed_by_dft": {"cubic_cell_side_angstrom": 10.222, "positions_angstrom": {"Al": [[7.519, 3.707, 5.268], [7.345, 6.545, 7.165], [2.588, 5.014, 8.467], [0.43, 3.909, 5.111], [1.049, 9.906, 8.92], [9.818, 3.082, 2.098], [8.301, 0.909, 3.9], [8.107, 6.989, 0.827]], "Ga": [[3.02, 9.305, 6.244], [6.224, 0.455, 1.632], [7.305, 1.461, 8.725], [7.731, 4.269, 9.796], [9.566, 6.537, 5.704], [0.86, 0.469, 3.715], [9.727, 1.545, 6.46], [2.888, 5.59, 1.97], [2.42, 2.305, 1.299], [5.606, 1.241, 6.008], [0.216, 2.491, 9.326], [6.268, 8.912, 9.37], [3.222, 7.977, 9.593], [2.22, 2.485, 7.056], [5.339, 6.048, 9.914], [4.323, 6.601, 6.765], [9.999, 6.002, 2.794], [6.394, 8.736, 5.111], [3.756, 0.552, 3.784], [8.683, 9.068, 7.227], [4.161, 0.687, 8.769], [5.235, 3.795, 7.746], [1.494, 8.207, 1.807], [6.856, 3.537, 2.431], [4.836, 3.25, 0.394], [9.285, 9.952, 1.189], [10.113, 6.949, 9.004], [2.056, 6.675, 4.6]], "O": [[6.473, 7.457, 0.38], [7.958, 5.462, 5.428], [0.307, 9.363, 2.493], [0.823, 3.114, 0.806], [2.861, 7.481, 6.074], [3.058, 5.309, 3.816], [1.494, 3.652, 8.362], [3.903, 6.787, 0.905], [9.144, 6.366, 7.503], [9.286, 8.214, 0.391], [3.956, 2.129, 7.43], [4.507, 2.0, 4.622], [6.065, 4.464, 3.852], [2.326, 1.247, 2.735], [3.489, 3.813, 1.757], [1.83, 8.916, 0.104], [7.326, 8.145, 8.125], [1.494, 2.58, 5.41], [2.262, 10.129, 4.83], [6.99, 0.315, 5.033], [0.87, 1.281, 7.79], [8.471, 0.646, 7.495], [5.743, 2.23, 1.724], [3.53, 1.841, 10.128], [7.837, 10.198, 2.419], [6.358, 3.015, 6.426], [7.712, 2.599, 3.884], [1.775, 6.506, 8.956], [4.494, 7.161, 8.531], [0.943, 5.432, 5.775], [3.73, 4.857, 6.966], [9.785, 1.527, 2.801], [8.248, 8.081, 5.724], [1.157, 6.303, 1.587], [0.05, 0.672, 10.077], [4.71, 9.694, 5.591], [4.57, 9.406, 9.891], [8.875, 5.774, 10.004], [4.065, 4.578, 9.41], [7.165, 0.194, 10.18], [0.095, 8.689, 8.054], [2.751, 7.837, 3.122], [6.18, 4.726, 0.794], [8.675, 2.876, 8.919], [4.748, 9.97, 2.448], [0.254, 7.17, 4.162], [8.341, 3.51, 1.316], [9.202, 3.233, 5.928], [5.84, 0.491, 7.856], [0.056, 4.238, 3.376], [8.269, 6.315, 2.435], [6.104, 2.855, 9.199], [6.113, 7.871, 3.528], [9.679, 0.403, 5.023], [6.531, 5.313, 8.294], [5.928, 7.028, 6.099], [2.734, 9.739, 8.038]], "Zn": [[6.866, 6.217, 3.884], [4.194, 3.761, 4.0], [4.6, 8.028, 2.414]]}}, "run_times": ["melt and quench on the learned potential PET-MAD-S 1.6 (with VASP's single points, to correct its pressure), 6 runs (96 to 101 atoms): 1,520 to 3,825 s each on 16 vCPUs (AMD EPYC, Intel Xeon).", "r²SCAN+rVV10 relaxation in VASP, 6 runs (96 to 101 atoms): 496 to 861 s each on 16 vCPUs (AMD EPYC, Intel Xeon).", "r²SCAN response to a field in VASP, 4 runs (96 to 101 atoms): 886 to 2,321 s each on 16 vCPUs (AMD EPYC, Intel Xeon).", "r²SCAN+rVV10 force constants in VASP, 4 runs (96 to 101 atoms): 1,002 to 1,422 s each on 16 vCPUs (AMD EPYC).", "r²SCAN+rVV10 elastic constants in VASP, 6 runs (96 to 101 atoms): 1,277 to 2,505 s each on 16 vCPUs (AMD EPYC, Intel Xeon).", "HSE06 levels in VASP, 4 runs (96 to 101 atoms): 248 to 418 s each on 16 vCPUs (AMD EPYC, Intel Xeon).", "r²SCAN optical spectrum in VASP, 4 runs (96 to 101 atoms): 1,178 to 2,036 s each on 16 vCPUs (AMD EPYC, Intel Xeon)."]}